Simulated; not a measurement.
{"formula": "CuAl2CrTi2S8", "space_group": "Cm", "property": "plasma frequency and Fermi velocity", "method": {"name": "r²SCAN", "program": "The DFT code and BoltzTraP2 26.3.1", "known_error": "In our tests on 28 metals, its plasma frequencies missed the measured ones by 13% in the median and were mostly too high, most of all in the magnets Fe and FeSn, at 1.7 and 2.6 times the measured."}, "notes": ["BoltzTraP2 interpolated the bands from 592 irreducible k-points. The sums over the Fermi surface are at 300 K, without spin–orbit coupling, averaged over magnetic domains. The plasma frequency is Drude's, unscreened. All electrons are taken to have one mean free path λ, which isn't calculated. Correlations that make electrons heavier are left out.", "These are the figures of the magnetic order that is given, and can change much with that order.", "The remaining notes are on the crystal's structure and ground state.", "r²SCAN can give a metal moments that are too large, or that the real one lacks, and can choose the wrong order."], "caution": "Some of these results are doubtful; see the notes after them.", "structure": {"cell": {"a": 12.232, "b": 6.979, "c": 7.165, "beta": 124.82}, "sites": [["Cu", "2a", 0, 0, 0], ["Al", "2a", 0.2568, 0, 0.7612], ["Al", "2a", 0.6233, 0, 0.8801], ["Cr", "2a", 0.6273, 0, 0.3699], ["Ti", "4b", 0.3657, 0.2808, 0.3686], ["S", "2a", 0.3811, 0, 0.6169], ["S", "2a", 0.3822, 0, 0.1485], ["S", "2a", 0.8608, 0, 0.1102], ["S", "2a", 0.8636, 0, 0.6192], ["S", "4b", 0.1174, 0.2619, 0.6189], ["S", "4b", 0.1265, 0.2668, 0.1263]], "relaxed_in": "r²SCAN", "starting_structure": "a calculated one from the Materials Project"}, "values": {"plasma_frequency_eV": 0.23, "rms_fermi_velocity_1e5_m_per_s": 0.99, "resistivity_times_mean_free_path_1e-16_ohm_m2": 997, "lowest_plasma_frequency_eV": 0.2, "highest_plasma_frequency_eV": 0.26, "resistivity_times_mean_free_path_along_best_axis_1e-16_ohm_m2": 806, "resistivity_times_mean_free_path_along_worst_axis_1e-16_ohm_m2": null}, "ground_state": {"method": "r²SCAN", "program": "dft", "energy_above_hull_meV_per_atom": 28, "magnetic_order": "antiferromagnetic"}, "notes_on_the_results": {"notes": ["The plasma frequency is 0.26 eV normal to the bc plane, 0.22 along b and 0.20 along c, with a root mean square of 0.23. On their own k-mesh, these sums have 0.036 states per eV and atom at the Fermi level.", "The resistivity times λ is 806 × 10⁻¹⁶ Ω m² at 3° from the normal to the bc plane, 1100 along b and 1200 at 3° from c, with a harmonic mean of 997. A product of over 999 isn't given as a value, since it is only rough, and the k-mesh's noise can make it far too low.", "A plasma frequency under 0.2 eV may be mostly the k-mesh's noise.", "In this method it has few carriers, whose number rests on a slight overlap of the bands, so these figures are only rough.", "The remaining notes are on the crystal's structure and ground state.", "The ground state's bands, in r²SCAN, touch or overlap only slightly, and that functional can close a real gap."]}, "run_times": {"this_property": ["r²SCAN single point with band energies, 6 runs (28 atoms, 192 k-points, spin-polarised): from 2.2 min (bands at 76 k-points) to 4.3 min (bands at 296 k-points) on 16 vCPUs (AMD EPYC), summing to 22 min.", "BoltzTraP2, band interpolation and Boltzmann transport, 3 runs (28 atoms): from 3 s (10 bands, 76 irreducible k-points) to 4 s (8 bands, 592 irreducible k-points) on 4 vCPUs (AMD EPYC), summing to 10 s.", "Together these used 5.8 vCPU-hours."]}}